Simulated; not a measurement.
{"formula": "NiPt3Zn4", "space_group": "I4/mmm", "property": "electric field gradients and quadrupole couplings", "method": {"name": "r²SCAN", "program": "our DFT code", "known_error": "These runs use's own PAW data, which differ from the ground state's."}, "notes": ["The gradients are for atoms at rest. Vzz is the tensor's principal value of largest size. A coupling is the size of eQVzz/h, for the isotope's tabulated quadrupole moment Q (Stone, IAEA, INDC(NDS)-0833, 2021). A site's number counts its element's sites in the structure's order.", "Spin–orbit coupling is left out, which can move the gradients at and beside Pt. In our tests it moved some heavy elements' by next to nothing, and Bi's in Bi₂Se₃ by over half."], "caution": "Some of these results are doubtful; see the notes after them.", "structure": {"cell": {"a": 3.978, "c": 13.739}, "sites": [["Ni", "2a", 0, 0, 0], ["Pt", "2b", 0, 0, 0.5], ["Pt", "4e", 0, 0, 0.2483], ["Zn", "8g", 0, 0.5, 0.1214]], "relaxed_in": "r²SCAN", "starting_structure": "a calculated one from the Alexandria database"}, "values": {"sites": {"Ni": {"Vzz_1e21_V_per_m2": 2.05, "asymmetry": 0.0, "isotope": "61Ni", "quadrupole_coupling_size_MHz": 8.04, "highest_NQR_line_MHz": 4.02}, "Pt1": {"Vzz_1e21_V_per_m2": 14.3, "asymmetry": 0.0, "Vzz_axis": "along c"}, "Pt2": {"Vzz_1e21_V_per_m2": 19.9, "asymmetry": 0.0, "Vzz_axis": "along c"}, "Zn": {"Vzz_1e21_V_per_m2": -2.17, "asymmetry": 0.71, "isotope": "67Zn", "quadrupole_coupling_size_MHz": 6.39, "highest_NQR_line_MHz": 1.77}}}, "ground_state": {"method": "r²SCAN", "program": "our DFT code", "energy_above_hull_meV_per_atom": 10, "magnetic_order": "none"}, "notes_on_the_results": {"notes": ["By Löwdin's projections in our DFT code, Pt1's d orbitals hold 9.35 electrons, and dxy + dx²−y² − (dxz + dyz)/2 − dz² is −0.02, with z along the axis of Vzz; Pt2's d orbitals hold 9.30 electrons, and dxy + dx²−y² − (dxz + dyz)/2 − dz² is −0.07, with z along the axis of Vzz. These counts move charge from anions to cations, so they compare only between sites with like neighbours, and to about 0.03 electron. A positive imbalance makes Vzz more positive, but uneven p orbitals, which aren't counted, often outweigh it.", "The gradient at Pt1 and Pt2 is what is left of large parts that cancel.", "The gradient at Ni is less sure than the known error says. In our repeats of gradients over 0.3 × 10²¹ V/m² that passed our other checks, our DFT code's and VASP's sizes differed by over a quarter at 17 of 48 sites of Ni, against 4% of the sites of most other elements.", "At Ni and Zn, a coarser mesh of k-points may change the gradient by up to a quarter, or by 0.04 × 10²¹ V/m² where it is small.", "We haven't compared a gradient at Pt1 and Pt2 with measurement, so the known error doesn't cover it."]}, "run_times": {"this_property": ["Our DFT code, r²SCAN single point with electric field gradients (8 atoms, 3,888 k-points): 1.8 min on 4 vCPUs (Intel Xeon).", "Our DFT code, r²SCAN single point with electric field gradients on a coarser k-mesh as a check (8 atoms, 1,728 k-points): 47 s on 4 vCPUs (Intel Xeon).", "Our DFT code, r²SCAN single point (8 atoms, 800 k-points): 28 s on 4 vCPUs (AMD EPYC).", "Together these used 12 vCPU-minutes."]}}